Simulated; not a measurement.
{"formula": "Sc2RhAl", "space_group": "F-43m", "property": "relaxed structure and formation energy", "method": {"name": "r²SCAN", "program": "dft", "known_error": "On alloys and other crystals with few anions or none in our tests, it missed measured formation enthalpies by 0.05 eV per atom and volumes by 1.5% on average. Its competing phases and elements may have used any of our builds. Put on one zero, their energies agreed within 0.13 meV per atom in nine of ten, but about one magnetic run in fifty ended in another state."}, "notes": ["A learned potential took the relaxation's first steps, and DFT finished it. No distortion of lower symmetry was looked for, except any that an order of spins or orbitals brings, so the crystal may be unstable against one.", "The hull is built from a list of measured and predicted phases of these elements, in the same method. Most of those were relaxed by a learned potential and then loosely by DFT, which in a few left the potential's cell as it was.", "In our tests the cohesive energies of 22 transition metals missed by 0.4 eV per atom on average, and a compound carries its elements' errors in proportion.", "A label such as Sc1 counts that element's sites, in the structure's order.", "The formation energy is relative to hcp Sc (ferromagnetic in r²SCAN, unlike the real metal; the moments lower that metal by about 40 meV per Sc atom), fcc Rh and fcc Al.", "In an intermetallic compound, boride, carbide or silicide of a transition metal, the gap in r²SCAN can be too wide as well as too narrow."], "caution": "Some of these results are doubtful; see the notes after them.", "values": {"formation_energy_eV_per_atom": -0.705, "energy_above_hull_meV_per_atom": 89, "cohesive_energy_eV_per_atom": 4.98, "band_gap_eV": 0.41, "gap_is_direct": false, "least_direct_gap_eV": 0.95, "density_g_per_cm3": 5.35, "volume_Å3_per_atom": 17.05, "magnetic_order": "none", "dimensions_of_bonding": 3, "is_polar": false, "nearest_neighbours_Å": {"Sc–Al": 2.81, "Sc–Rh": 2.81}, "neighbours": {"Sc1": "4 Al at 2.81 Å, 4 Sc at 2.81 Å and 6 Rh at 3.24 Å", "Sc2": "4 Rh at 2.81 Å, 4 Sc at 2.81 Å and 6 Al at 3.24 Å", "Rh": "10 Sc (4 at 2.81 and 6 at 3.24 Å) and 4 Al at 2.81 Å", "Al": "10 Sc (4 at 2.81 and 6 at 3.24 Å) and 4 Rh at 2.81 Å"}, "lowest_mixture_of_other_formulas": [{"formula": "Sc4RhAl", "space_group": "F-43m", "share_of_atoms": 0.45, "formation_energy_eV_per_atom": -0.567, "structure_is_from": "Alexandria"}, {"formula": "Sc6Rh5Al7", "space_group": "P6_3/mcm", "share_of_atoms": 0.45, "formation_energy_eV_per_atom": -0.96, "structure_is_by_analogy": true}, {"formula": "ScRh", "space_group": "Pm-3m", "share_of_atoms": 0.1, "formation_energy_eV_per_atom": -1.075, "structure_is_from": "the Materials Project"}], "energy_above_that_mixture_meV_per_atom": 89}, "structure": {"cell": {"a": 6.485}, "sites": [["Sc", "4a", 0, 0, 0], ["Sc", "4c", 0.25, 0.25, 0.25], ["Rh", "4b", 0.5, 0.5, 0.5], ["Al", "4d", 0.75, 0.75, 0.75]], "relaxed_in": "r²SCAN", "before_relaxation": {"source": "a calculated one from the Open Quantum Materials Database", "space_group": "F-43m", "cell": {"a": 6.504}, "sites": [["Sc", "4a", 0, 0, 0], ["Sc", "4c", 0.25, 0.25, 0.25], ["Rh", "4b", 0.5, 0.5, 0.5], ["Al", "4d", 0.75, 0.75, 0.75]]}}, "notes_on_the_results": {"notes": ["With a gap as narrow as this crystal's, r²SCAN can put the wrong valley lowest, as it does in Ge.", "Another structure of this formula, one from Alexandria in space group P4/mmm, lies 60 meV per atom below the crystal. That structure has a formation energy of −0.764 eV per atom and 17.9 Å³ per atom, and is listed with 4 atoms in its primitive cell. On its own mesh of k-points, that structure's gap is zero in r²SCAN.", "No moments survive from a start with parallel spins.", "The band gap is indirect, from Γ to a point near k = (0.49, 0.49, 0). The least direct gap lies at a point near k = (0.28, 0.18, 0). Here k is in the reciprocal axes of the conventional cell."]}, "run_times": {"relaxation_and_ground_state": ["The learned potential PET-MAD, first guess at the structure, which DFT may not use (4 atoms): 14 s on 4 vCPUs (AMD EPYC).", "r²SCAN single point, 2 runs (4 atoms): 7 s (5×5×5 k-mesh, spin-polarised) and 7 s (8×8×8 k-mesh) on 4 vCPUs (Intel Xeon).", "r²SCAN relaxation (4 atoms, 7×7×7 k-mesh, 4 steps): 9 s on 4 vCPUs (Intel Xeon).", "r²SCAN single point with band energies, 3 runs (4 atoms, 7×7×7 k-mesh): from 6 s (bands at 19 k-points) to 9 s (bands at 72 k-points) on 4 vCPUs (Intel Xeon), summing to 22 s.", "Together these used 3.9 vCPU-minutes."]}}